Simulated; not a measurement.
{"material": "amorphous Ge₄₄As₂₁Se₃₅", "family": "infrared chalcogenide glasses", "design": {"base": "Ge", "second": "Se", "second_percent": 35, "third": "As", "third_percent": 21, "fourth": null, "fourth_percent": 0}, "nominal_atomic_percent": {"As": 21.0, "Ge": 44.0, "Se": 35.0}, "method": "One cell of this glass, which learned potentials quenched from the melt and DFT then relaxed. One cell's values scatter about the glass's. The melts were cooled under a load, which was chosen to bring six trial glasses near their measured densities. So fast a quench leaves more disorder than a real glass has, and the composition may really crystallise or unmix. VASP then calculated the cells in r²SCAN+rVV10 at one k-point, without spin. A cell counts as relaxed if no force is over 0.15 eV/Å. A learned potential proposes how the ions follow a strain or a field, and directions in which it slides are pinned. That can leave one cell's modulus a fifth too high. The moduli are Voigt's averages, an upper bound. Neighbours are counted within 0.4 Å of the sum of their covalent radii but not across four-membered rings, and their means are over the atoms. The mean bond length averages each kind of bond's median. The formation energy is from the elements' crystals and molecules, whose runs had their own cutoff and k-meshes, with no correction. The electrons' responses are plain r²SCAN's. The spectrum is of independent electrons on a finer mesh, with the empty bands raised by HSE06's shift. Tauc's line is fitted where α is 100,000 to 400,000 per cm. The index is at 1550 nm, from that spectrum alone. The index leaves out the defects' absorption, below the Tauc gap or under 0.25 eV in r²SCAN. A nearly gapless cell's index can be a fifth from the others'.", "check_against_measurements": {"summary": "Against measurements on chalcogenide films and glasses, this method's mean error, and its root-mean-square error in a change, were: density 3% low and 4% (32 cases, and 1 with no value); Young's modulus 14% low and 20% (32 cases); index 7% high and 11% (18 cases); dielectric constant κ 4% high and 24% (8 cases, and 2 with no value); Tauc gap 22% low and 29% (27 cases). Over amorphous materials of all sorts, they were 1% high and 2% for 50 bond lengths, and 1% high and 13% for 53 coordination numbers. Between like materials the Tauc gap did no better than predicting no change. There were too few cases to judge dielectric constant κ. No formation energy or thermal conductivity was compared.", "properties": {"density": {"bar": "met", "least_change_taken_as_resolved": "10%"}, "Young's modulus": {"bar": "missed, with an error in a change of 20%, against a bar of 13% and 44% for predicting no change", "least_change_taken_as_resolved": "22%"}, "refractive index": {"bar": "missed, with an error in a change of 11%, against a bar of 3.5% and 22% for predicting no change", "least_change_taken_as_resolved": "13%"}, "mean bond length": {"bar": "missed, with an error in a change of 2.7% among films, against a bar of 2% and 22% for predicting no change", "least_change_taken_as_resolved": "4%"}, "mean coordination number": {"bar": "missed, with an error in a change of 13% (15% among films), against a bar of 10% and 69% for predicting no change", "least_change_taken_as_resolved": "17%"}}, "failed": {"Tauc gap, between like materials": "an error in a change of 29%, against a bar of 9% and 24% for predicting no change"}}, "atoms_in_the_cell": {"As": 20, "Ge": 43, "Se": 34}, "density_g_per_cm3": 4.791, "youngs_modulus_gpa": 33.258, "mean_coordination": 3.113, "mean_bond_length_angstrom": 2.464, "formation_energy_ev_per_atom": -0.036, "static_dielectric_constant": 18.53, "refractive_index": 4.013, "tauc_gap_ev": 0.596, "bulk_modulus_gpa": 24.185, "shear_modulus_gpa": 13.085, "electronic_dielectric_constant": 12.902, "hse06_gap_between_levels_at_gamma_ev": 0.886, "failures": [], "structure_from_the_learned_potential": {"cubic_cell_side_angstrom": 13.62, "positions_angstrom": {"As": [[7.15, 7.967, 1.476], [6.512, 5.794, 0.449], [12.29, 7.456, 12.803], [7.942, 11.702, 11.905], [10.491, 5.693, 2.346], [10.532, 11.585, 1.064], [12.052, 12.985, 11.25], [4.311, 12.132, 13.596], [3.504, 4.761, 3.359], [5.533, 2.767, 1.427], [2.133, 6.335, 4.628], [9.858, 7.799, 12.46], [6.081, 1.091, 13.319], [3.853, 12.877, 2.331], [8.746, 1.726, 10.401], [8.079, 11.29, 0.707], [6.496, 6.647, 11.737], [4.98, 0.113, 9.933], [8.657, 8.075, 5.475], [8.815, 5.738, 11.669]], "Ge": [[8.584, 1.181, 7.869], [8.267, 5.717, 6.104], [12.361, 0.55, 9.038], [2.4, 13.342, 12.651], [5.398, 0.809, 4.937], [7.801, 0.087, 1.158], [7.325, 2.876, 12.122], [13.608, 5.31, 5.349], [1.781, 9.975, 3.196], [4.267, 8.535, 0.474], [4.164, 3.968, 13.356], [2.454, 5.103, 1.171], [5.912, 12.214, 8.198], [3.667, 7.509, 8.077], [11.971, 3.504, 4.396], [10.941, 2.782, 9.848], [11.684, 10.654, 10.518], [12.722, 6.431, 1.607], [10.232, 12.114, 3.486], [12.762, 5.54, 11.338], [4.449, 1.819, 8.267], [1.625, 3.955, 9.474], [9.335, 9.9, 10.99], [2.521, 13.359, 10.183], [4.619, 7.662, 4.449], [9.686, 13.48, 11.744], [0.034, 11.971, 5.54], [0.449, 5.46, 7.822], [6.036, 9.729, 8.728], [8.668, 4.29, 0.152], [13.452, 12.155, 8.03], [10.913, 0.492, 6.662], [4.073, 4.03, 9.232], [1.097, 1.535, 9.19], [1.481, 12.264, 2.271], [5.506, 4.394, 11.251], [0.802, 7.687, 2.983], [7.584, 0.08, 3.694], [3.435, 1.607, 1.86], [9.513, 7.69, 1.289], [9.817, 4.978, 9.408], [6.999, 7.234, 3.813], [10.626, 6.904, 4.535]], "Se": [[2.055, 7.368, 0.633], [6.446, 2.113, 6.847], [13.32, 9.351, 11.777], [9.944, 0.878, 0.302], [2.322, 2.081, 13.287], [11.994, 6.362, 9.168], [2.339, 2.658, 3.692], [7.146, 4.829, 4.226], [11.697, 3.55, 12.05], [0.352, 0.013, 3.866], [2.342, 1.539, 7.095], [9.923, 0.833, 4.052], [4.531, 5.422, 7.337], [11.926, 10.322, 8.205], [0.159, 4.33, 1.226], [8.056, 11.358, 4.078], [7.662, 5.318, 8.357], [1.803, 11.329, 9.169], [11.037, 9.327, 2.004], [11.639, 10.829, 4.912], [1.783, 10.357, 5.504], [4.184, 9.577, 2.884], [2.826, 10.284, 13.227], [8.303, 8.887, 9.085], [4.828, 9.013, 6.594], [12.786, 7.677, 5.225], [10.563, 4.963, 6.083], [1.473, 5.339, 11.395], [0.385, 12.743, 0.219], [4.405, 8.609, 10.069], [12.627, 2.175, 6.341], [4.951, 12.278, 6.034], [1.323, 7.689, 8.194], [8.281, 12.437, 8.112]]}}, "structure_relaxed_by_dft": {"cubic_cell_side_angstrom": 13.631, "positions_angstrom": {"As": [[7.275, 8.08, 1.6], [6.59, 5.827, 0.786], [12.518, 7.865, 12.909], [8.115, 11.764, 11.798], [10.46, 5.679, 2.429], [10.626, 11.582, 1.085], [12.166, 13.153, 11.158], [4.434, 12.075, 13.538], [3.456, 4.577, 3.521], [5.475, 2.719, 1.433], [2.039, 6.196, 4.738], [10.055, 7.95, 12.623], [6.112, 1.114, 13.285], [3.872, 12.68, 2.271], [8.781, 1.875, 10.407], [8.151, 11.333, 0.602], [6.364, 6.649, 12.068], [5.061, 0.053, 9.841], [8.614, 8.161, 5.691], [8.784, 5.951, 11.832]], "Ge": [[8.533, 1.276, 7.858], [8.211, 5.799, 6.308], [12.375, 0.603, 8.897], [2.496, 13.221, 12.545], [5.276, 0.817, 4.925], [7.867, 0.123, 1.069], [7.399, 2.957, 12.195], [13.538, 5.195, 5.55], [1.615, 9.715, 3.115], [4.276, 8.339, 0.484], [3.965, 3.791, 13.391], [2.39, 5.009, 1.312], [5.932, 11.955, 8.14], [3.648, 7.441, 7.938], [11.888, 3.55, 4.438], [10.978, 3.014, 9.833], [11.904, 10.776, 10.528], [12.666, 6.269, 1.464], [10.145, 12.274, 3.412], [12.772, 5.806, 11.524], [4.48, 1.831, 8.301], [1.611, 3.99, 9.589], [9.612, 9.971, 11.061], [2.607, 13.4, 10.091], [4.52, 7.506, 4.233], [9.786, 13.606, 11.666], [13.607, 12.015, 5.456], [0.344, 5.473, 8.007], [6.461, 9.365, 8.114], [8.745, 4.395, 0.244], [13.564, 12.228, 7.949], [10.736, 0.466, 6.398], [4.077, 4.045, 9.315], [1.093, 1.577, 9.208], [1.475, 12.022, 2.143], [5.467, 4.4, 11.401], [0.545, 7.433, 3.131], [7.49, 0.226, 3.601], [3.447, 1.435, 1.917], [9.644, 7.787, 1.434], [9.724, 5.153, 9.61], [6.992, 7.407, 3.946], [10.554, 6.851, 4.676]], "Se": [[1.993, 7.259, 0.686], [6.351, 2.193, 6.774], [0.048, 9.451, 11.28], [10.045, 0.887, 0.26], [2.252, 1.918, 13.346], [11.992, 6.521, 9.304], [2.214, 2.471, 3.676], [7.173, 4.972, 4.356], [11.676, 3.771, 12.115], [0.173, 13.446, 3.563], [2.37, 1.633, 7.113], [9.846, 1.04, 3.878], [4.453, 5.301, 7.289], [12.015, 10.403, 8.179], [0.147, 4.13, 1.504], [7.967, 11.504, 4.017], [7.541, 5.387, 8.535], [1.995, 11.423, 8.944], [11.056, 9.455, 2.353], [11.244, 11.393, 5.345], [1.59, 10.312, 5.406], [4.061, 9.498, 2.791], [3.064, 10.154, 12.998], [8.72, 8.784, 9.3], [4.379, 8.894, 6.215], [12.755, 7.609, 5.372], [10.473, 4.939, 6.272], [1.476, 5.375, 11.519], [0.475, 12.601, 0.061], [4.739, 8.495, 9.716], [12.69, 1.946, 6.093], [5.004, 12.266, 5.923], [1.32, 7.663, 8.253], [8.286, 12.523, 8.116]]}}, "run_times": ["melt and quench on a learned NEP in LAMMPS, and an anneal on PET-MAD-S 1.6, 6 runs (97 to 103 atoms): 1,204 to 1,380 s each on 4 vCPUs (AMD EPYC).", "r²SCAN+rVV10 relaxation in VASP, 6 runs (97 to 103 atoms): 584 to 1,881 s each on 16 vCPUs (AMD EPYC, Intel Xeon).", "r²SCAN response to a field in VASP, 3 runs (97 to 103 atoms): 1,419 to 3,428 s each on 16 vCPUs (AMD EPYC).", "r²SCAN+rVV10 force constants in VASP, 3 runs (97 to 103 atoms): 462 to 788 s each on 16 vCPUs (AMD EPYC).", "r²SCAN+rVV10 elastic constants in VASP, 6 runs (97 to 103 atoms): 739 to 1,298 s each on 16 vCPUs (AMD EPYC).", "HSE06 levels in VASP, 4 runs (97 to 103 atoms): 108 to 204 s each on 16 vCPUs (AMD EPYC, Intel Xeon).", "r²SCAN optical spectrum in VASP, 4 runs (97 to 103 atoms): 313 to 498 s each on 16 vCPUs (AMD EPYC, Intel Xeon).", "r²SCAN response to a field in VASP, with no result: 144 s on 16 vCPUs (AMD EPYC)."]}